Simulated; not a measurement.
{"formula": "MgIn2S4", "space_group": "Fd-3m", "property": "surface energy and band edges", "of": {"face": "(1 0 0)", "terminations": ["half a plane of Mg, with In2S4 at 1.35 Å beneath it as cut", "half a plane of Mg, with In2S4 at 1.35 Å beneath it as cut"]}, "method": {"name": "r²SCAN on a slab, with HSE06 for the band edges that are marked so", "program": "dft", "known_error": "In our tests on ten faces, ionisation energies were on average 0.4 eV off in HSE06 and 0.8 in r²SCAN, and up to 1.1 and 1.7 too low (MgO), and seven faces' affinities 0.3 and 0.4 eV off on average, and up to 0.9 and 1.2; the surface energy is untested."}, "notes": ["The band edges are the crystal's own, and leave out the face's states in the gap, which either side may hold.", "The cut leaves half of one plane on each side, and a face that ends in a whole plane can have very different values.", "The cut breaks 6.9 In–S (2.63 Å) and 3.4 Mg–S (2.47 Å) bonds per nm², for the two new faces together.", "The slab's two sides end in the same planes, but their atoms may lie differently, so its energy and stress are their means, and any pair of numbers has one for each.", "The slab is bare and stoichiometric. A learned potential (PET-OMat) chose its cut and starting positions, from which r²SCAN relaxed it, with its middle held. A reconstruction may have been missed.", "The remaining notes are on the crystal's structure and ground state.", "The gap in r²SCAN is typically 20 to 30% too narrow, by our tests."], "caution": "Some of these results are doubtful; see the notes after them.", "values": {"mean_surface_energy_J_per_m2": 0.48, "ionisation_energy_eV": [6.61, 6.55], "electron_affinity_eV": [4.41, 4.34], "ionisation_energy_hse06_eV": [6.96, 6.89], "electron_affinity_hse06_eV": [4.21, 4.15], "filled_surface_states_above_valence_top_eV": 0.37, "mean_tensile_surface_stress_averaged_over_directions_N_per_m": 0.8, "outer_atoms_move_out_from_slab_middle_A": [{"Mg": -1.47}, {"Mg": -1.28}]}, "structure": {"origin_choice": 2, "cell": {"a": 10.8}, "sites": [["Mg", "8a", 0.125, 0.125, 0.125], ["In", "16d", 0.5, 0.5, 0.5], ["S", "32e", 0.257, 0.257, 0.257]], "relaxed_in": "r²SCAN", "starting_structure": "a calculated one from the Materials Project", "slab": {"atoms": 84, "thickness_A": 16.2, "surface_cell": {"a": 7.64, "b": 15.27, "gamma": 90.0}}}, "ground_state": {"method": "r²SCAN", "program": "dft", "energy_above_hull_meV_per_atom": 0, "magnetic_order": "none"}, "notes_on_the_results": {"notes": ["Relaxing forms new Mg–S bonds of 2.40 Å in place of severed ones.", "It moves Mg atoms by up to 1.9 Å, so the values are of a face that has rearranged, and may no longer end as it was cut.", "The surface energy isn't converged with thickness: a thinner slab gives 0.53 J/m².", "The remaining notes are on the crystal's structure and ground state.", "Only estimates put some other structures of this formula higher, so one may still be lower. They rest partly on a stored DFT result in the DFT code's r²SCAN+rVV10, shifted by a fit to the scale of the DFT code's r²SCAN, and partly on a structure that a learned potential relaxed, and DFT didn't."]}, "run_times": {"this_property": ["The learned potential PET-OMat, first guess at the structure, which DFT may not use (14 atoms): 10 s on 4 vCPUs (AMD EPYC).", "The learned potential PET-OMat, screening and relaxations of candidate slabs, 3 runs (at most 128 atoms): from 2.0 min (1 face) to 6.5 min (8 faces) on 16 vCPUs (AMD EPYC), summing to 11 min.", "r²SCAN relaxation in a fixed cell, 6 runs (cell with vacuum): from 38 s (42 atoms, 6 k-points, 7 steps) to 4.1 min (112 atoms, 6 k-points, 8 steps) on 16 vCPUs (AMD EPYC), summing to 10 min.", "r²SCAN single point, 12 runs: from 14 s (56 atoms, 2 k-points, cell with vacuum) to 3.8 min (84 atoms, 32 k-points, cell with vacuum) on 16 vCPUs (AMD EPYC), summing to 15 min.", "r²SCAN single point, 6 runs: from 11 s (14 atoms, 42 k-points) to 2.1 min (14 atoms, 680 k-points) on 4 vCPUs (AMD EPYC), summing to 5.0 min.", "r²SCAN single point with band energies, 3 runs (cell with vacuum): from 1.8 min (70 atoms, 6 k-points, bands at 14 k-points) to 4.3 min (112 atoms, 8 k-points, bands at 10 k-points) on 16 vCPUs (AMD EPYC), summing to 9.0 min.", "r²SCAN single point with band energies (14 atoms, 3×3×3 k-mesh, bands at 1 k-point): 6 s on 4 vCPUs (AMD EPYC).", "HSE06 single point with band energies (14 atoms, 3×3×3 k-mesh, bands at 1 k-point): 18 s on 16 vCPUs (AMD EPYC).", "HSE06 single point, 3 runs (cell with vacuum): from 8.5 min (56 atoms, 2 k-points) to 48 min (70 atoms, 3 k-points) on 16 vCPUs (AMD EPYC), summing to 70 min.", "Together these used 31 vCPU-hours.", "These runs were for 4 cuts of its faces together."]}}